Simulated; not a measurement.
{"formula": "Sc4Pd2AuIn", "space_group": "R-3m", "property": "orbital make-up of the electronic states", "method": {"name": "r²SCAN, with Löwdin's projections of the states", "program": "our DFT code", "known_error": "In our tests on 61 crystals, our DFT code and VASP agreed within 0.05 eV on a centre and 1 point on a share nine times in ten, but another choice of orbitals often changes a share by 10 to 60% of itself, and typically moves a centre by 0.1 eV, or by 0.3 for an early metal's d and 0.7 for a metal's p."}, "notes": ["Our DFT code projects the states on free atoms' orbitals, made orthogonal by Löwdin's method, and our own script averages over energy, so counts and shares are approximate.", "A shell's centre is the mean energy of the middle 80% of its filled states, over all its element's atoms, and its marks are the means around their 10% and 90% points. Its count includes its share of the bonds, so a formally empty shell has one too.", "Energies are from the Fermi level, and states are counted down to −12 eV, or −17 for Sc 3d, In 5s and In 5p. A shell may have gaps between its marks, so its centre is a mean and needn't be a level. Weight in a distant band can pull a mark far out, and the centre too.", "Densities of states are of both spins, and are converged to about 5%, except beside narrow peaks and in dips. Those at the Fermi level are averaged over about 0.1 eV, so beside a steep edge they take in its tail.", "The rest of the states lies in shells that aren't named, such as most elements' outer s, or in no orbital, as between the atoms. Most metals' empty p shells aren't projected on, so their neighbours' counts and shares take in part of that weight.", "The d shell of Sc is wide enough to take in part of the neighbours' states, so its weight in the filled states and at the Fermi level can be too high.", "These states are calculated without spin–orbit coupling, which would split Au 5d and In 5p."], "values": {"filled_shells": {"Sc 3d": {"electrons_per_atom": 1.8, "centre_eV": -2.16, "lower_mark_eV": -5.2, "upper_mark_eV": -0.3}, "Pd 4d": {"electrons_per_atom": 9.3, "centre_eV": -3.4, "lower_mark_eV": -4.1, "upper_mark_eV": -2.4}, "Au 5d": {"electrons_per_atom": 9.6, "centre_eV": -5.53, "lower_mark_eV": -5.7, "upper_mark_eV": -4.7}, "In 5s": {"electrons_per_atom": 1.3, "centre_eV": -6.08, "lower_mark_eV": -7.5, "upper_mark_eV": -2.0}, "In 5p": {"electrons_per_atom": 2.8, "centre_eV": -2.39, "lower_mark_eV": -4.5, "upper_mark_eV": -0.6}}, "states_at_the_fermi_level_per_eV_per_atom": 0.64, "mean_states_per_eV_per_atom_in_ranges_from_the_fermi_level": {"−1.5 to 0 eV": 0.57, "−0.3 to 0 eV": 0.51, "0 to 0.3 eV": 0.8, "0 to 1.5 eV": 1.1}, "shares_at_the_fermi_level_percent": {"Sc 3d": 62, "Pd 4d": 8, "In 5p": 6, "Au 5d": 1, "In 5s": 1, "the rest": 22}, "states_at_the_fermi_level_per_eV_per_atom_of_its_element": {"Sc 3d": 0.79, "Pd 4d": 0.22, "Au 5d": 0.064, "In 5s": 0.04, "In 5p": 0.31}}, "structure": {"cell": {"a": 4.778, "c": 23.537}, "sites": [["Sc", "6c", 0, 0, 0.1199], ["Sc", "6c", 0, 0, 0.3714], ["Pd", "6c", 0, 0, 0.241], ["Au", "3a", 0, 0, 0], ["In", "3b", 0, 0, 0.5]], "relaxed_in": "r²SCAN", "starting_structure": "a calculated one from the Alexandria database"}, "ground_state": {"method": "r²SCAN", "program": "our DFT code", "energy_above_hull_meV_per_atom": 37, "magnetic_order": "none"}, "notes_on_the_results": {"notes": ["Within 1.5 eV of the Fermi level the density of states, per eV and atom and averaged over about 0.1 eV, is highest (1.77) at +1.35 eV. Within 1.5 eV of the Fermi level it is lowest (0.37) at the lower end of that range."]}, "run_times": {"this_property": ["Our DFT code, r²SCAN single point with density of states (8 atoms, 9×9×9 k-mesh, 16×16×16 k-mesh for the density of states): 26 s on 16 vCPUs (AMD EPYC)."]}}